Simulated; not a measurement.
{"formula": "Na4AgAuAs2", "space_group": "C2/m", "property": "band gap", "method": {"name": "HSE06, without phonons or spin–orbit coupling, but for the values that name the coupling", "program": "dft", "known_error": "In our tests on 80 compounds of Cu or Ag, HSE06 missed the measured gap by 0.35 eV on average, and was usually too narrow."}, "notes": ["The change that spin–orbit coupling makes to the gap is from HSE06 made self-consistent with it.", "Coordinates of k are in the reciprocal axes of the conventional cell."], "structure": {"cell": {"a": 7.264, "b": 8.777, "c": 5.657, "beta": 91.06}, "sites": [["Na", "8j", 0.1487, 0.3221, 0.7447], ["Ag", "2a", 0, 0, 0], ["Au", "2c", 0, 0, 0.5], ["As", "4i", 0.2883, 0, 0.7518]], "relaxed_in": "r²SCAN", "starting_structure": "a calculated one from the Open Quantum Materials Database"}, "values": {"band_gap_eV": 1.03, "gap_type": "direct", "valence_top_at": "zone-boundary point k = (0, 1, 0)", "conduction_bottom_at": "zone-boundary point k = (0, 1, 0)", "least_direct_gap_eV": 1.03, "band_gap_with_spin_orbit_eV": 0.95, "gap_type_with_spin_orbit": "indirect, but nearly direct", "least_direct_gap_with_spin_orbit_eV": 0.97}, "ground_state": {"method": "r²SCAN", "program": "dft", "energy_above_hull_meV_per_atom": 0, "band_gap_eV": 0.82, "band_gap_with_spin_orbit_eV": 0.71, "magnetic_order": "none"}, "notes_on_the_results": {"notes": ["The conduction bands are as low at Γ, to within 0.01 eV."]}, "run_times": {"this_property": ["HSE06 single point with band energies, 2 runs (8 atoms): 6 s (3×3×3 k-mesh, bands at 2 k-points) and 17 s (90 k-points, bands at 6 k-points) on 16 vCPUs (AMD EPYC).", "HSE06+SOC single point with band energies (8 atoms, 3×3×3 k-mesh, bands at 2 k-points): 33 s on 16 vCPUs (AMD EPYC).", "Together these used 15 vCPU-minutes."]}}